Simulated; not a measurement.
{"formula": "Ti3PtZn2", "space_group": "P4mm", "property": "altermagnetism and spin splitting", "method": {"name": "r²SCAN", "program": "dft", "known_error": "Its classing of a given order agreed with a second analysis for all 137 antiferromagnets in our tests, so it is as sure as the calculated order and structure."}, "notes": ["The values leave out spin–orbit coupling."], "caution": "The crystal's structure or ground state is in some doubt; see the notes after the results.", "values": {"is_altermagnet": false, "largest_spin_moment_within_a_sphere_μB": 0.71}, "structure": {"cell": {"a": 3.236, "c": 8.918}, "sites": [["Ti", "1a", 0, 0, 0], ["Ti", "1a", 0, 0, 0.3414], ["Ti", "1b", 0.5, 0.5, 0.5242], ["Pt", "1b", 0.5, 0.5, 0.8514], ["Zn", "1a", 0, 0, 0.6877], ["Zn", "1b", 0.5, 0.5, 0.1754]], "relaxed_in": "r²SCAN", "starting_structure": "a calculated one from the Open Quantum Materials Database"}, "ground_state": {"method": "r²SCAN", "program": "dft", "energy_above_hull_meV_per_atom": 84, "magnetic_order": "antiferromagnetic"}, "notes_on_the_results": {"notes": ["In the calculated order, spins are opposed in all of the Ti3–Ti3 pairs at 3.24 Å and in none at 4.58 Å. An element's sites are numbered as they come in the structure. The real crystal's pattern can be another.", "It isn't an altermagnet, since a translation takes one spin's atoms to the other's, which makes the two spins' bands the same at every k-point. None of the orders that were searched is one.", "The remaining notes are on the crystal's structure and ground state.", "Only some starts reach its moments, and DFT often gives such a metal moments that the real one lacks, so this one's may not be real."]}}